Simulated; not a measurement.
{"material": "amorphous Si₀.₆Al₀.₄O₁.₈ on monolayer WSe₂", "family": "amorphous insulators on monolayer channels", "design": {"channel": "WSe2", "host": "Si", "guest": "Al", "share": 0.4, "nitrogen": 0}, "what": "one cell of amorphous Si₀.₆Al₀.₄O₁.₈", "formula": "Al16O72Si24", "method": "Quenched from the melt with the learned potential PET-MAD, which also gave the vibrations, and relaxed with its cell in r²SCAN (our DFT code). The gap with vibrations is from one snapshot, so its difference from the gap at rest is noisy. A gap is at Γ. It passes over one filled level for every 20 anions, and up to as many empty ones that are spread over fewer than ten atoms. The optical permittivity is from r²SCAN in VASP.", "check_against_measurements": {"summary": "This method failed its check, against 20 barriers for holes by photoemission on MoS₂ and WS₂ of one or more layers. A change of insulator was 1.31 eV off (root mean square), where 0.5 was allowed and predicting no change gives 1.28. The values were 1.0 eV off, and the worst, one each of TiO₂ and ZnO, 2.5 eV. Three changes of channel on silica were 0.95 eV off, against 0.57. Six conduction edges by internal photoemission were from 0.4 eV too low to 1.4 eV too high. These figures are from before hydrogen was tethered to the anions in the melt. The channel's gap, which the barrier for electrons subtracts, is unchecked, as are the density, the permittivity and the bonds.", "properties": {}}, "caveats": ["By our own rule, a cell is partly crystallised if its cations' strongest Bragg peak is over half a perfect crystal's. Glassy ones have 0.15 to 0.4 of it, and some lie between.", "The hybrid's gaps of these glasses can miss those of real films by about 2 eV either way. Silica's is 9.9 eV against a measured 8.9 (Afanas'ev and Stesmans, 2000)."], "quench_ps": 13.8, "partly_crystallised": false, "density_g_cm3": 2.303, "optical_permittivity_zz": 2.223, "gap_ev": {"r2scan": 5.161, "hse06": 6.269, "dielectric_dependent_pbe0": 9.076, "dielectric_dependent_pbe0_with_vibrations": 8.695}, "cations": {"Al": {"anions_around": 4.312, "median_bond_angstrom": 1.779}, "Si": {"anions_around": 4.0, "median_bond_angstrom": 1.62}}, "largest_force_left_ev_angstrom": 0.055, "structure_from_learned_potential": {"lattice_angstrom": [[11.763, 0.0, 0.0], [0.0, 11.763, 0.0], [0.0, 0.0, 11.763]], "sites_fractional": [["Si", 0.7951, 0.7563, 0.2103], ["Al", 0.8097, 0.4915, 0.139], ["O", 0.8175, 0.8247, 0.0894], ["Si", 0.6033, 0.9431, 0.7117], ["O", 0.068, 0.4116, 0.3944], ["O", 0.6942, 0.6782, 0.6373], ["Si", 0.1356, 0.3408, 0.4969], ["Si", 0.6585, 0.9832, 0.479], ["Si", 0.1717, 0.2028, 0.9015], ["O", 0.3564, 0.4825, 0.7137], ["Si", 0.0832, 0.5689, 0.1263], ["O", 0.8206, 0.1697, 0.2721], ["O", 0.3713, 0.8994, 0.9223], ["O", 0.7654, 0.2821, 0.6458], ["O", 0.4458, 0.2627, 0.0354], ["O", 0.0764, 0.6996, 0.1664], ["O", 0.6309, 0.2871, 0.2295], ["O", 0.1686, 0.0717, 0.5357], ["O", 0.4646, 0.7563, 0.3311], ["Si", 0.4002, 0.679, 0.4297], ["O", 0.7626, 0.7765, 0.8585], ["O", 0.1348, 0.9207, 0.9258], ["O", 0.554, 0.2771, 0.6823], ["Si", 0.2591, 0.7696, 0.6245], ["O", 0.9955, 0.0629, 0.3496], ["Si", 0.5918, 0.591, 0.6071], ["O", 0.1074, 0.8623, 0.3306], ["O", 0.7344, 0.4333, 0.0282], ["O", 0.0401, 0.0294, 0.7227], ["O", 0.1216, 0.5501, 0.9974], ["O", 0.7252, 0.9805, 0.7555], ["Si", 0.5527, 0.8532, 0.2924], ["Si", 0.7593, 0.2093, 0.5313], ["Al", 0.8313, 0.8927, 0.8035], ["O", 0.3228, 0.4798, 0.9406], ["O", 0.4211, 0.1639, 0.2515], ["Si", 0.4662, 0.1723, 0.697], ["Si", 0.6601, 0.3626, 0.6837], ["O", 0.7629, 0.6359, 0.1455], ["Al", 0.2934, 0.142, 0.4759], ["Al", 0.8345, 0.9761, 0.058], ["Si", 0.9487, 0.1359, 0.2317], ["O", 0.6978, 0.4169, 0.805], ["O", 0.0759, 0.6467, 0.3834], ["O", 0.9613, 0.4992, 0.1406], ["O", 0.6956, 0.0188, 0.0824], ["Al", 0.4224, 0.4141, 0.0326], ["O", 0.741, 0.298, 0.4294], ["O", 0.1484, 0.8505, 0.6184], ["Si", 0.4174, 0.1556, 0.9535], ["Al", 0.0106, 0.3912, 0.2522], ["O", 0.5007, 0.9326, 0.187], ["O", 0.385, 0.1627, 0.589], ["O", 0.5403, 0.5968, 0.7387], ["Al", 0.2564, 0.9574, 0.9951], ["Al", 0.0318, 0.0113, 0.885], ["O", 0.5665, 0.9557, 0.3828], ["Al", 0.113, 0.1495, 0.6543], ["Si", 0.2295, 0.5119, 0.6784], ["O", 0.1885, 0.4568, 0.5572], ["Al", 0.4864, 0.2813, 0.1972], ["O", 0.5509, 0.8298, 0.7834], ["O", 0.0615, 0.2701, 0.5847], ["O", 0.1476, 0.4886, 0.2204], ["O", 0.2357, 0.2719, 0.4356], ["O", 0.0222, 0.2487, 0.2156], ["O", 0.5958, 0.8304, 0.019], ["O", 0.0537, 0.1467, 0.934], ["O", 0.5234, 0.4608, 0.9292], ["O", 0.2785, 0.123, 0.9633], ["Si", 0.4115, 0.8073, 0.834], ["Al", 0.6532, 0.6992, 0.7812], ["O", 0.314, 0.5852, 0.3818], ["O", 0.6782, 0.801, 0.2673], ["O", 0.5161, 0.0455, 0.7192], ["O", 0.4214, 0.2002, 0.8253], ["O", 0.6705, 0.6158, 0.9198], ["Si", 0.03, 0.9093, 0.6479], ["O", 0.4978, 0.0539, 0.9977], ["Al", 0.1384, 0.9827, 0.4098], ["Al", 0.1741, 0.5378, 0.3688], ["O", 0.6579, 0.1145, 0.5208], ["Al", 0.3561, 0.0355, 0.2363], ["O", 0.9355, 0.8411, 0.7136], ["Al", 0.4267, 0.5452, 0.8299], ["O", 0.4045, 0.6821, 0.8826], ["O", 0.6201, 0.9014, 0.5813], ["O", 0.3444, 0.823, 0.7152], ["O", 0.5024, 0.6262, 0.5086], ["Si", 0.0452, 0.747, 0.2971], ["O", 0.8916, 0.9685, 0.9181], ["O", 0.8769, 0.1371, 0.5247], ["Si", 0.7485, 0.2864, 0.2927], ["O", 0.325, 0.7699, 0.5037], ["O", 0.8323, 0.3933, 0.2536], ["O", 0.4395, 0.4203, 0.1753], ["O", 0.9393, 0.0433, 0.1346], ["Si", 0.9035, 0.0257, 0.4515], ["O", 0.9036, 0.7611, 0.2916], ["O", 0.1927, 0.2004, 0.7672], ["Al", 0.7146, 0.7425, 0.9982], ["O", 0.2725, 0.9742, 0.1376], ["O", 0.1723, 0.3287, 0.9584], ["Si", 0.6613, 0.4766, 0.9229], ["O", 0.7864, 0.9599, 0.4262], ["O", 0.9911, 0.9418, 0.5167], ["O", 0.6352, 0.4611, 0.5905], ["Si", 0.5743, 0.9586, 0.0643], ["O", 0.2805, 0.0307, 0.3686], ["O", 0.1494, 0.4773, 0.7875], ["Si", 0.1876, 0.459, 0.9178], ["O", 0.2127, 0.6466, 0.6585]]}, "structure_after_r2scan": {"lattice_angstrom": [[11.808, 0.012, -0.254], [0.012, 11.714, -0.026], [-0.254, -0.026, 11.772]], "sites_fractional": [["Si", 0.7947, 0.7535, 0.2127], ["Al", 0.8099, 0.489, 0.1364], ["O", 0.8216, 0.8228, 0.0948], ["Si", 0.6121, 0.9403, 0.7048], ["O", 0.0542, 0.4111, 0.4007], ["O", 0.6947, 0.6787, 0.6398], ["Si", 0.1211, 0.3474, 0.5081], ["Si", 0.6487, 0.9846, 0.4698], ["Si", 0.1766, 0.2036, 0.9018], ["O", 0.3508, 0.4803, 0.713], ["Si", 0.0829, 0.5638, 0.1338], ["O", 0.8158, 0.1691, 0.268], ["O", 0.3806, 0.9001, 0.9229], ["O", 0.7583, 0.2765, 0.6466], ["O", 0.4495, 0.2656, 0.0349], ["O", 0.0735, 0.6946, 0.1754], ["O", 0.6264, 0.2878, 0.233], ["O", 0.1545, 0.0776, 0.5418], ["O", 0.4609, 0.7546, 0.3244], ["Si", 0.3998, 0.6817, 0.4254], ["O", 0.7751, 0.7641, 0.8606], ["O", 0.1441, 0.921, 0.9226], ["O", 0.5459, 0.2823, 0.6773], ["Si", 0.2662, 0.7789, 0.6195], ["O", 0.9846, 0.0597, 0.3565], ["Si", 0.5932, 0.5911, 0.6045], ["O", 0.1027, 0.8632, 0.3357], ["O", 0.7328, 0.4266, 0.0269], ["O", 0.037, 0.0284, 0.725], ["O", 0.126, 0.5469, 0.0077], ["O", 0.7425, 0.9582, 0.7374], ["Si", 0.5512, 0.8467, 0.2806], ["Si", 0.7564, 0.2083, 0.5291], ["Al", 0.8457, 0.8756, 0.803], ["O", 0.3256, 0.4891, 0.9393], ["O", 0.4072, 0.1768, 0.2523], ["Si", 0.471, 0.1697, 0.6989], ["Si", 0.6565, 0.3613, 0.6801], ["O", 0.7645, 0.6344, 0.1395], ["Al", 0.2787, 0.1459, 0.4895], ["Al", 0.8406, 0.9713, 0.0553], ["Si", 0.9437, 0.1341, 0.2359], ["O", 0.6965, 0.4135, 0.8031], ["O", 0.0777, 0.6473, 0.3942], ["O", 0.9602, 0.4947, 0.138], ["O", 0.7039, 0.0161, 0.0744], ["Al", 0.4266, 0.4183, 0.0287], ["O", 0.7494, 0.3002, 0.4288], ["O", 0.1541, 0.859, 0.6099], ["Si", 0.4241, 0.1565, 0.9526], ["Al", 0.0056, 0.3893, 0.2564], ["O", 0.5131, 0.9158, 0.1668], ["O", 0.3851, 0.1461, 0.5935], ["O", 0.5414, 0.5938, 0.7335], ["Al", 0.267, 0.9577, 0.9935], ["Al", 0.0366, 0.0099, 0.8872], ["O", 0.561, 0.9552, 0.3672], ["Al", 0.1004, 0.1531, 0.6591], ["Si", 0.2257, 0.522, 0.6811], ["O", 0.1742, 0.4704, 0.5592], ["Al", 0.4823, 0.287, 0.1972], ["O", 0.5574, 0.8307, 0.7784], ["O", 0.0489, 0.2783, 0.595], ["O", 0.1422, 0.4831, 0.2331], ["O", 0.2268, 0.2806, 0.4584], ["O", 0.0202, 0.2451, 0.2246], ["O", 0.6076, 0.8282, 0.0006], ["O", 0.0608, 0.1467, 0.9355], ["O", 0.5233, 0.4579, 0.9233], ["O", 0.286, 0.1238, 0.9621], ["Si", 0.4201, 0.8127, 0.83], ["Al", 0.6555, 0.6973, 0.7821], ["O", 0.3112, 0.585, 0.385], ["O", 0.6776, 0.7901, 0.2685], ["O", 0.5417, 0.0536, 0.7273], ["O", 0.4245, 0.1985, 0.8238], ["O", 0.6704, 0.6117, 0.9179], ["Si", 0.0347, 0.9064, 0.6506], ["O", 0.5069, 0.0561, 0.9945], ["Al", 0.1237, 0.9848, 0.4173], ["Al", 0.1716, 0.5354, 0.3831], ["O", 0.652, 0.1178, 0.5087], ["Al", 0.3267, 0.0589, 0.2433], ["O", 0.9552, 0.8283, 0.721], ["Al", 0.4291, 0.5462, 0.8245], ["O", 0.4107, 0.6852, 0.8721], ["O", 0.6047, 0.9069, 0.5711], ["O", 0.3509, 0.8381, 0.7111], ["O", 0.5043, 0.6287, 0.5043], ["Si", 0.0439, 0.7443, 0.3046], ["O", 0.9, 0.9605, 0.9185], ["O", 0.872, 0.1326, 0.5306], ["Si", 0.748, 0.2875, 0.2921], ["O", 0.3288, 0.7745, 0.5003], ["O", 0.8317, 0.393, 0.2524], ["O", 0.4403, 0.4273, 0.1717], ["O", 0.942, 0.0419, 0.1374], ["Si", 0.8945, 0.0213, 0.4556], ["O", 0.9028, 0.7553, 0.2983], ["O", 0.1909, 0.201, 0.7677], ["Al", 0.7236, 0.7355, 0.9982], ["O", 0.2778, 0.9756, 0.1375], ["O", 0.1807, 0.3319, 0.9548], ["Si", 0.6606, 0.4727, 0.9196], ["O", 0.7772, 0.9573, 0.4257], ["O", 0.9829, 0.9367, 0.5213], ["O", 0.6364, 0.4608, 0.5864], ["Si", 0.5831, 0.9532, 0.0548], ["O", 0.2574, 0.0464, 0.3716], ["O", 0.1482, 0.4918, 0.79], ["Si", 0.1908, 0.465, 0.9197], ["O", 0.2217, 0.6577, 0.6608]]}, "run_times": ["r²SCAN and HSE06 on the channel in our DFT code, 2 runs (3 to 12 atoms): 24 to 45 s each on 16 vCPUs (AMD EPYC, Intel Xeon).", "melt, quench and vibrations of the glass with PET-MAD, 6 runs (112 atoms): 2,626 to 3,510 s each on 4 vCPUs (AMD EPYC).", "r²SCAN relaxation of the glass in our DFT code, 6 runs (112 atoms): 91 to 248 s each on 16 vCPUs (AMD EPYC, Intel Xeon).", "levels of the glass in our DFT code, once with HSE06 and twice with dielectric-dependent PBE0, 6 runs (112 atoms): 170 to 353 s each on 16 vCPUs (AMD EPYC, Intel Xeon).", "melt and quench of the film with PET-MAD, 16 runs (152 atoms): 1,633 to 2,027 s each on 4 vCPUs (AMD EPYC).", "relaxation of the sheet on the film with PET-MAD and D3, 16 runs (188 atoms): 187 to 802 s each on 4 vCPUs (AMD EPYC, Intel Xeon).", "r²SCAN+rVV10 relaxation of the stack in our DFT code, 16 runs (188 atoms): 64 to 262 s each on 16 vCPUs (AMD EPYC, Intel Xeon)."]}